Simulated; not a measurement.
{"material": "amorphous Mg₀.₉La₀.₁O₀.₆₄N₀.₂₇ on 4H-SiC", "family": "amorphous insulators on GaN and silicon carbide", "design": {"channel": "4H-SiC", "host": "Mg", "guest": "La", "share": 0.1, "nitrogen": 0.3}, "what": "one periodic stack of amorphous Mg₀.₉La₀.₁O₀.₆₄N₀.₂₇ and 4H-SiC(0001), with two interfaces", "formula": "La7Mg58C120H24N21O49Si120", "method": "Quenched from the melt with the learned potential PET-MAD, and partly relaxed in r²SCAN with the channel's inner planes held. The barriers use this stack's line-up, HSE06 edges for the channel, and dielectric-dependent PBE0 edges for the vibrating glass. The channel is two mirrored halves, whose backs are capped with hydrogen and face each other across a gap.", "check_against_measurements": {"summary": "Barriers for holes were compared with 18 photoemission values from three groups, mostly of simple oxides on GaN. A change of insulator within one group's values was 0.63 eV off, against 1.03 eV for predicting no change, but among the metal oxides alone it was hardly better than predicting no change. Barriers for electrons failed the same check (1.6 eV off, no better than no change), and oxynitrides, the interface's own dipole and the other properties are unchecked.", "properties": {"barrier for holes": {"bar": "missed, with an error in a change of 0.63 eV, where 0.5 was allowed and predicting no change gives 1.03", "least_change_taken_as_resolved": "0.65 eV"}}, "failed": {"barrier for electrons": "an error in a change of 1.63 eV, against a bar of 0.50 and 1.60 for predicting no change"}}, "known_limit": "Against 12 measured cases on GaN and SiC, ten of this method's conduction edges were within about 0.8 eV, as often high as low. MgO's was about 3 eV too low, and that of an oxide of Al and Ti 1.5 eV too high. So a change in the barrier for electrons between insulators was no better than predicting none.", "caveats": ["By our own rule, a cell is partly crystallised if its cations' strongest Bragg peak is over half a perfect crystal's. Glassy ones have 0.15 to 0.4 of it, and some lie between.", "The hybrid's gaps of these glasses can miss those of real films by about 2 eV either way. Silica's is 9.9 eV against a measured 8.9 (Afanas'ev and Stesmans, 2000), and MgO's barriers on GaN are 2.3 eV for holes and 0.1 for electrons, against a measured 1.2 and 2.8 (Supardan and colleagues, 2019)."], "why_null": "On GaN, this method put the conduction edge about 3 eV too low for MgO, and 1.5 eV too high for an oxide of Al and Ti, so it gives no barrier for electrons for insulators like those.", "quench_ps": 13.8, "partly_crystallised": false, "strongest_bragg_peak_of_the_cations": 0.234, "barriers_ev": {"electrons": null, "holes": 1.79}, "r2scan_gap_at_one_k_point_ev": 0.945, "largest_force_left_ev_angstrom": 0.238, "structure_from_learned_potential": {"lattice_angstrom": [[9.228, 5.328, 0.0], [-9.228, 5.328, 0.0], [0.0, 0.0, 48.134]], "sites_fractional": [["Si", 0.0025, 0.5039, 0.5692], ["Si", 0.1701, 0.8351, 0.5694], ["Si", 0.0007, 0.9997, 0.5704], ["Si", 0.1709, 0.3404, 0.572], ["Si", 0.3355, 0.67, 0.5693], ["Si", 0.3316, 0.1657, 0.5703], ["Si", 0.5022, 0.4982, 0.5682], ["Si", 0.664, 0.8367, 0.5729], ["Si", 0.5019, 0.0028, 0.5691], ["Si", 0.6723, 0.3345, 0.571], ["Si", 0.8325, 0.6684, 0.5671], ["Si", 0.8414, 0.1688, 0.5689], ["C", 0.1688, 0.669, 0.556], ["C", 0.3342, 0.0021, 0.5563], ["C", 0.166, 0.1684, 0.5576], ["C", 0.3363, 0.5023, 0.5566], ["C", 0.5013, 0.836, 0.5564], ["C", 0.5013, 0.3305, 0.5567], ["C", 0.6656, 0.6695, 0.5564], ["C", 0.8348, 0.9984, 0.5571], ["C", 0.6718, 0.1683, 0.5566], ["C", 0.8346, 0.5017, 0.5558], ["C", 0.0028, 0.8358, 0.5565], ["C", 0.0048, 0.3376, 0.5565], ["Si", 0.1671, 0.6671, 0.517], ["Si", 0.3335, 0.0004, 0.5172], ["Si", 0.1662, 0.1671, 0.5178], ["Si", 0.3334, 0.5002, 0.5173], ["Si", 0.5007, 0.8337, 0.5174], ["Si", 0.5002, 0.3324, 0.5174], ["Si", 0.6659, 0.6676, 0.5172], ["Si", 0.8332, 0.9992, 0.5176], ["Si", 0.6676, 0.1671, 0.5174], ["Si", 0.8331, 0.4996, 0.5169], ["Si", 0.0008, 0.8343, 0.517], ["Si", 0.0011, 0.3341, 0.5174], ["C", 0.1667, 0.5, 0.5041], ["C", 0.3333, 0.8333, 0.5041], ["C", 0.1667, 1.0, 0.5041], ["C", 0.3333, 0.3333, 0.5041], ["C", 0.5, 0.6667, 0.5041], ["C", 0.5, 0.1667, 0.5041], ["C", 0.6667, 0.5, 0.5041], ["C", 0.8333, 0.8333, 0.5041], ["C", 0.6667, 1.0, 0.5041], ["C", 0.8333, 0.3333, 0.5041], ["C", 0.0, 0.6667, 0.5041], ["C", 0.0, 0.1667, 0.5041], ["Si", 0.1667, 0.5, 0.4647], ["Si", 0.3333, 0.8333, 0.4647], ["Si", 0.1667, 1.0, 0.4647], ["Si", 0.3333, 0.3333, 0.4647], ["Si", 0.5, 0.6667, 0.4647], ["Si", 0.5, 0.1667, 0.4647], ["Si", 0.6667, 0.5, 0.4647], ["Si", 0.8333, 0.8333, 0.4647], ["Si", 0.6667, 1.0, 0.4647], ["Si", 0.8333, 0.3333, 0.4647], ["Si", 0.0, 0.6667, 0.4647], ["Si", 0.0, 0.1667, 0.4647], ["C", 0.1667, 0.6667, 0.4516], ["C", 0.3333, 0.0, 0.4516], ["C", 0.1667, 0.1667, 0.4516], ["C", 0.3333, 0.5, 0.4516], ["C", 0.5, 0.8333, 0.4516], ["C", 0.5, 0.3333, 0.4516], ["C", 0.6667, 0.6667, 0.4516], ["C", 0.8333, 0.0, 0.4516], ["C", 0.6667, 0.1667, 0.4516], ["C", 0.8333, 0.5, 0.4516], ["C", 0.0, 0.8333, 0.4516], ["C", 0.0, 0.3333, 0.4516], ["Si", 0.1667, 0.6667, 0.4124], ["Si", 0.3333, 0.0, 0.4124], ["Si", 0.1667, 0.1667, 0.4124], ["Si", 0.3333, 0.5, 0.4124], ["Si", 0.5, 0.8333, 0.4124], ["Si", 0.5, 0.3333, 0.4124], ["Si", 0.6667, 0.6667, 0.4124], ["Si", 0.8333, 0.0, 0.4124], ["Si", 0.6667, 0.1667, 0.4124], ["Si", 0.8333, 0.5, 0.4124], ["Si", 0.0, 0.8333, 0.4124], ["Si", 0.0, 0.3333, 0.4124], ["C", 1.0, 0.5, 0.3994], ["C", 0.1667, 0.8333, 0.3994], ["C", 0.0, 0.0, 0.3994], ["C", 0.1667, 0.3333, 0.3994], ["C", 0.3333, 0.6667, 0.3994], ["C", 0.3333, 0.1667, 0.3994], ["C", 0.5, 0.5, 0.3994], ["C", 0.6667, 0.8333, 0.3994], ["C", 0.5, 1.0, 0.3994], ["C", 0.6667, 0.3333, 0.3994], ["C", 0.8333, 0.6667, 0.3994], ["C", 0.8333, 0.1667, 0.3994], ["Si", 1.0, 0.5, 0.3601], ["Si", 0.1667, 0.8333, 0.3601], ["Si", 0.0, 0.0, 0.3601], ["Si", 0.1667, 0.3333, 0.3601], ["Si", 0.3333, 0.6667, 0.3601], ["Si", 0.3333, 0.1667, 0.3601], ["Si", 0.5, 0.5, 0.3601], ["Si", 0.6667, 0.8333, 0.3601], ["Si", 0.5, 1.0, 0.3601], ["Si", 0.6667, 0.3333, 0.3601], ["Si", 0.8333, 0.6667, 0.3601], ["Si", 0.8333, 0.1667, 0.3601], ["C", 0.1667, 0.6667, 0.347], ["C", 0.3333, 0.0, 0.347], ["C", 0.1667, 0.1667, 0.347], ["C", 0.3333, 0.5, 0.347], ["C", 0.5, 0.8333, 0.347], ["C", 0.5, 0.3333, 0.347], ["C", 0.6667, 0.6667, 0.347], ["C", 0.8333, 0.0, 0.347], ["C", 0.6667, 0.1667, 0.347], ["C", 0.8333, 0.5, 0.347], ["C", 0.0, 0.8333, 0.347], ["C", 0.0, 0.3333, 0.347], ["H", 0.1667, 0.6667, 0.3248], ["H", 0.3333, 0.0, 0.3248], ["H", 0.1667, 0.1667, 0.3248], ["H", 0.3333, 0.5, 0.3248], ["H", 0.5, 0.8333, 0.3248], ["H", 0.5, 0.3333, 0.3248], ["H", 0.6667, 0.6667, 0.3248], ["H", 0.8333, 0.0, 0.3248], ["H", 0.6667, 0.1667, 0.3248], ["H", 0.8333, 0.5, 0.3248], ["H", 0.0, 0.8333, 0.3248], ["H", 0.0, 0.3333, 0.3248], ["Si", 0.0003, 0.5025, 0.9999], ["Si", 0.1682, 0.8393, 0.0015], ["Si", 0.0007, 0.0072, 0.9979], ["Si", 0.1644, 0.3383, 0.9979], ["Si", 0.3367, 0.6696, 0.0001], ["Si", 0.3317, 0.1747, 0.9981], ["Si", 0.5036, 0.5053, 0.9978], ["Si", 0.6694, 0.8337, 0.0001], ["Si", 0.497, 0.0064, 0.999], ["Si", 0.6655, 0.3346, 0.0012], ["Si", 0.8339, 0.6669, 0.0002], ["Si", 0.8294, 0.1656, 0.0018], ["C", 0.1675, 0.6687, 0.0127], ["C", 0.3325, 0.0056, 0.0134], ["C", 0.1648, 0.1716, 0.0127], ["C", 0.3347, 0.5026, 0.0124], ["C", 0.5025, 0.8377, 0.0124], ["C", 0.5011, 0.338, 0.0128], ["C", 0.6693, 0.669, 0.013], ["C", 0.8327, 0.0008, 0.0133], ["C", 0.665, 0.1685, 0.0138], ["C", 0.8344, 0.5018, 0.0132], ["C", 0.9988, 0.8363, 0.0126], ["C", 0.9972, 0.3355, 0.0129], ["Si", 0.1669, 0.6667, 0.0523], ["Si", 0.3333, 0.0015, 0.0521], ["Si", 0.1665, 0.1676, 0.0515], ["Si", 0.3337, 0.4998, 0.0516], ["Si", 0.5005, 0.8341, 0.0519], ["Si", 0.4995, 0.334, 0.0518], ["Si", 0.6668, 0.6668, 0.0521], ["Si", 0.8336, 1.0, 0.0523], ["Si", 0.6659, 0.1667, 0.0526], ["Si", 0.8335, 0.5003, 0.0524], ["Si", 0.9998, 0.8345, 0.052], ["Si", 1.0, 0.3338, 0.0521], ["C", 0.1667, 0.5, 0.0653], ["C", 0.3333, 0.8333, 0.0653], ["C", 0.1667, 1.0, 0.0653], ["C", 0.3333, 0.3333, 0.0653], ["C", 0.5, 0.6667, 0.0653], ["C", 0.5, 0.1667, 0.0653], ["C", 0.6667, 0.5, 0.0653], ["C", 0.8333, 0.8333, 0.0653], ["C", 0.6667, 1.0, 0.0653], ["C", 0.8333, 0.3333, 0.0653], ["C", 0.0, 0.6667, 0.0653], ["C", 0.0, 0.1667, 0.0653], ["Si", 0.1667, 0.5, 0.1046], ["Si", 0.3333, 0.8333, 0.1046], ["Si", 0.1667, 1.0, 0.1046], ["Si", 0.3333, 0.3333, 0.1046], ["Si", 0.5, 0.6667, 0.1046], ["Si", 0.5, 0.1667, 0.1046], ["Si", 0.6667, 0.5, 0.1046], ["Si", 0.8333, 0.8333, 0.1046], ["Si", 0.6667, 1.0, 0.1046], ["Si", 0.8333, 0.3333, 0.1046], ["Si", 0.0, 0.6667, 0.1046], ["Si", 0.0, 0.1667, 0.1046], ["C", 0.1667, 0.6667, 0.1177], ["C", 0.3333, 0.0, 0.1177], ["C", 0.1667, 0.1667, 0.1177], ["C", 0.3333, 0.5, 0.1177], ["C", 0.5, 0.8333, 0.1177], ["C", 0.5, 0.3333, 0.1177], ["C", 0.6667, 0.6667, 0.1177], ["C", 0.8333, 0.0, 0.1177], ["C", 0.6667, 0.1667, 0.1177], ["C", 0.8333, 0.5, 0.1177], ["C", 0.0, 0.8333, 0.1177], ["C", 0.0, 0.3333, 0.1177], ["Si", 0.1667, 0.6667, 0.1569], ["Si", 0.3333, 0.0, 0.1569], ["Si", 0.1667, 0.1667, 0.1569], ["Si", 0.3333, 0.5, 0.1569], ["Si", 0.5, 0.8333, 0.1569], ["Si", 0.5, 0.3333, 0.1569], ["Si", 0.6667, 0.6667, 0.1569], ["Si", 0.8333, 0.0, 0.1569], ["Si", 0.6667, 0.1667, 0.1569], ["Si", 0.8333, 0.5, 0.1569], ["Si", 0.0, 0.8333, 0.1569], ["Si", 0.0, 0.3333, 0.1569], ["C", 1.0, 0.5, 0.1699], ["C", 0.1667, 0.8333, 0.1699], ["C", 0.0, 0.0, 0.1699], ["C", 0.1667, 0.3333, 0.1699], ["C", 0.3333, 0.6667, 0.1699], ["C", 0.3333, 0.1667, 0.1699], ["C", 0.5, 0.5, 0.1699], ["C", 0.6667, 0.8333, 0.1699], ["C", 0.5, 1.0, 0.1699], ["C", 0.6667, 0.3333, 0.1699], ["C", 0.8333, 0.6667, 0.1699], ["C", 0.8333, 0.1667, 0.1699], ["Si", 1.0, 0.5, 0.2092], ["Si", 0.1667, 0.8333, 0.2092], ["Si", 0.0, 0.0, 0.2092], ["Si", 0.1667, 0.3333, 0.2092], ["Si", 0.3333, 0.6667, 0.2092], ["Si", 0.3333, 0.1667, 0.2092], ["Si", 0.5, 0.5, 0.2092], ["Si", 0.6667, 0.8333, 0.2092], ["Si", 0.5, 1.0, 0.2092], ["Si", 0.6667, 0.3333, 0.2092], ["Si", 0.8333, 0.6667, 0.2092], ["Si", 0.8333, 0.1667, 0.2092], ["C", 0.1667, 0.6667, 0.2223], ["C", 0.3333, 0.0, 0.2223], ["C", 0.1667, 0.1667, 0.2223], ["C", 0.3333, 0.5, 0.2223], ["C", 0.5, 0.8333, 0.2223], ["C", 0.5, 0.3333, 0.2223], ["C", 0.6667, 0.6667, 0.2223], ["C", 0.8333, 0.0, 0.2223], ["C", 0.6667, 0.1667, 0.2223], ["C", 0.8333, 0.5, 0.2223], ["C", 0.0, 0.8333, 0.2223], ["C", 0.0, 0.3333, 0.2223], ["H", 0.1667, 0.6667, 0.2446], ["H", 0.3333, 0.0, 0.2446], ["H", 0.1667, 0.1667, 0.2446], ["H", 0.3333, 0.5, 0.2446], ["H", 0.5, 0.8333, 0.2446], ["H", 0.5, 0.3333, 0.2446], ["H", 0.6667, 0.6667, 0.2446], ["H", 0.8333, 0.0, 0.2446], ["H", 0.6667, 0.1667, 0.2446], ["H", 0.8333, 0.5, 0.2446], ["H", 0.0, 0.8333, 0.2446], ["H", 0.0, 0.3333, 0.2446], ["Mg", 0.6621, 0.4859, 0.9446], ["Mg", 0.0414, 0.4999, 0.7363], ["N", 0.5673, 0.3586, 0.7741], ["Mg", 0.1628, 0.1758, 0.6231], ["O", 0.1151, 0.2001, 0.664], ["O", 0.5064, 0.2938, 0.6615], ["La", 0.2881, 0.1434, 0.6874], ["Mg", 0.0482, 0.6777, 0.6883], ["O", 0.2334, 0.7373, 0.813], ["O", 0.6756, 0.8307, 0.9649], ["O", 0.8558, 0.0428, 0.767], ["O", 0.0315, 0.8074, 0.7688], ["O", 0.0039, 0.9933, 0.6064], ["Mg", 0.6562, 0.2502, 0.6735], ["Mg", 0.3324, 0.717, 0.6892], ["Mg", 0.1682, 0.0033, 0.9472], ["Mg", 0.6773, 0.1526, 0.6194], ["Mg", 0.1315, 0.6147, 0.8516], ["N", 0.1543, 0.3505, 0.963], ["O", 0.6901, 0.1836, 0.8637], ["O", 0.8694, 0.2616, 0.9137], ["Mg", 0.4905, 0.0105, 0.7246], ["Mg", 0.5279, 0.4748, 0.6779], ["O", 0.9555, 0.9934, 0.8186], ["N", 0.6067, 0.358, 0.9071], ["O", 0.79, 0.897, 0.6638], ["N", 0.36, 0.3731, 0.7054], ["O", 0.6138, 0.9202, 0.8213], ["O", 0.8191, 0.1571, 0.967], ["Mg", 0.9279, 0.9046, 0.78], ["O", 0.6793, 0.5818, 0.7078], ["N", 0.3387, 0.5119, 0.9081], ["Mg", 0.0041, 0.8095, 0.623], ["N", 0.779, 0.178, 0.6577], ["Mg", 0.6147, 0.7467, 0.8361], ["O", 0.2538, 0.2767, 0.8014], ["La", 0.0189, 0.3742, 0.6385], ["O", 0.5067, 0.4918, 0.6027], ["O", 0.9235, 0.5016, 0.855], ["N", 0.3312, 0.1843, 0.9633], ["Mg", 0.3409, 0.8409, 0.6218], ["O", 0.0297, 0.3073, 0.7263], ["Mg", 0.8342, 0.7495, 0.6809], ["O", 0.9995, 0.5112, 0.6029], ["Mg", 0.8569, 0.6879, 0.7385], ["O", 0.486, 0.9424, 0.7648], ["O", 0.5195, 0.6081, 0.6519], ["Mg", 0.5903, 0.5721, 0.7802], ["Mg", 0.4536, 0.3298, 0.8165], ["O", 0.1273, 0.9438, 0.8592], ["Mg", 0.4349, 0.8871, 0.8027], ["N", 0.1951, 0.708, 0.7234], ["O", 0.3234, 0.1669, 0.6048], ["N", 0.3239, 0.2681, 0.8649], ["Mg", 0.4978, 0.6733, 0.9426], ["O", 0.7944, 0.224, 0.8031], ["Mg", 0.0165, 0.6821, 0.9448], ["Mg", 0.627, 0.1272, 0.8263], ["Mg", 0.8332, 0.3262, 0.9485], ["Mg", 0.4473, 0.1211, 0.7741], ["O", 0.5268, 0.5563, 0.8197], ["O", 0.4117, 0.8461, 0.6583], ["La", 0.7561, 0.0353, 0.8864], ["N", 0.6628, 0.8386, 0.6082], ["N", 0.4231, 0.0805, 0.8188], ["Mg", 0.1801, 0.5223, 0.9416], ["Mg", 0.9511, 0.253, 0.7645], ["N", 0.9185, 0.6568, 0.655], ["Mg", 0.4713, 0.4394, 0.8904], ["Mg", 0.086, 0.6746, 0.7836], ["Mg", 0.5773, 0.8179, 0.651], ["Mg", 0.3307, 0.3594, 0.9474], ["N", 0.1794, 0.3531, 0.6074], ["La", 0.3116, 0.3009, 0.7515], ["O", 0.2784, 0.7945, 0.8688], ["Mg", 0.8547, 0.8269, 0.9454], ["Mg", 0.3562, 0.7129, 0.8967], ["Mg", 0.9909, 0.1794, 0.9469], ["Mg", 0.5333, 0.6286, 0.7233], ["Mg", 0.9455, 0.3829, 0.8256], ["Mg", 0.8414, 0.5191, 0.6217], ["Mg", 0.4937, 0.183, 0.945], ["O", 0.7355, 0.8254, 0.8672], ["N", 0.6801, 0.3348, 0.6064], ["O", 0.7418, 0.7491, 0.7634], ["N", 0.0269, 0.4602, 0.7827], ["Mg", 0.8116, 0.0465, 0.8065], ["N", 0.4139, 0.5759, 0.7612], ["Mg", 0.6618, 0.8847, 0.7545], ["O", 0.1679, 0.8384, 0.9671], ["N", 0.5497, 0.8367, 0.7161], ["Mg", 0.1734, 0.3696, 0.6942], ["Mg", 0.6459, 0.9834, 0.9501], ["La", 0.4568, 0.149, 0.8767], ["O", 0.0053, 0.1156, 0.8794], ["Mg", 0.1644, 0.0882, 0.8892], ["Mg", 0.2509, 0.9005, 0.8366], ["O", 0.9959, 0.5058, 0.9646], ["Mg", 0.1491, 0.8255, 0.8954], ["O", 0.8517, 0.1659, 0.603], ["Mg", 0.7876, 0.3934, 0.7782], ["O", 0.6745, 0.3358, 0.9664], ["O", 0.3404, 0.6781, 0.9656], ["Mg", 0.5009, 0.3159, 0.6206], ["O", 0.1741, 0.8386, 0.6036], ["Mg", 0.8387, 0.0009, 0.6259], ["O", 0.1862, 0.6939, 0.921], ["Mg", 0.6502, 0.3838, 0.7292], ["Mg", 0.3333, 0.8424, 0.9471], ["O", 0.6402, 0.2048, 0.7123], ["Mg", 0.7988, 0.3728, 0.8849], ["N", 0.9943, 0.0082, 0.9626], ["O", 0.9888, 0.8127, 0.9183], ["O", 0.8322, 0.6729, 0.6014], ["O", 0.2832, 0.0268, 0.9118], ["N", 0.4962, 0.0154, 0.964], ["Mg", 0.3642, 0.5316, 0.6219], ["La", 0.2747, 0.5097, 0.8035], ["La", 0.8141, 0.0761, 0.6951], ["Mg", 0.3701, 0.7337, 0.7455], ["Mg", 0.9314, 0.9087, 0.8563], ["O", 0.8521, 0.4977, 0.7417], ["O", 0.135, 0.4346, 0.845], ["O", 0.9935, 0.818, 0.7088], ["N", 0.3296, 0.0873, 0.7345], ["N", 0.5154, 0.519, 0.9627], ["Mg", 0.1639, 0.1392, 0.832], ["O", 0.54, 0.8581, 0.9169], ["O", 0.1669, 0.5275, 0.6746], ["Mg", 0.6665, 0.6642, 0.621], ["Mg", 0.187, 0.3568, 0.8768], ["Mg", 0.1582, 0.8766, 0.7352], ["O", 0.3332, 0.6737, 0.6033], ["O", 0.4982, 0.0061, 0.6029], ["O", 0.8352, 0.6558, 0.9651]]}, "structure_after_r2scan": {"lattice_angstrom": [[9.228, 5.328, 0.0], [-9.228, 5.328, 0.0], [0.0, 0.0, 48.134]], "sites_fractional": [["Si", 0.0011, 0.503, 0.5682], ["Si", 0.1681, 0.8324, 0.5693], ["Si", 0.9985, 0.9963, 0.5698], ["Si", 0.1683, 0.3355, 0.5717], ["Si", 0.333, 0.6652, 0.5697], ["Si", 0.3295, 0.1619, 0.5698], ["Si", 0.4976, 0.4946, 0.5685], ["Si", 0.6606, 0.8348, 0.5725], ["Si", 0.4983, 0.9992, 0.5687], ["Si", 0.672, 0.3322, 0.5705], ["Si", 0.8304, 0.666, 0.567], ["Si", 0.8396, 0.1665, 0.568], ["C", 0.1683, 0.6672, 0.556], ["C", 0.332, 0.9993, 0.5561], ["C", 0.1642, 0.1652, 0.5574], ["C", 0.3333, 0.4988, 0.5566], ["C", 0.4978, 0.8326, 0.5564], ["C", 0.4998, 0.3286, 0.5569], ["C", 0.6628, 0.6665, 0.5567], ["C", 0.8329, 0.9961, 0.5568], ["C", 0.6693, 0.1651, 0.5565], ["C", 0.8331, 0.5002, 0.5556], ["C", 0.0007, 0.8327, 0.5564], ["C", 0.0031, 0.3358, 0.5564], ["Si", 0.1673, 0.6671, 0.517], ["Si", 0.333, 0.9998, 0.517], ["Si", 0.1659, 0.1666, 0.5176], ["Si", 0.3329, 0.4997, 0.5173], ["Si", 0.4999, 0.833, 0.5174], ["Si", 0.5, 0.3321, 0.5174], ["Si", 0.6653, 0.667, 0.5173], ["Si", 0.8329, 0.9986, 0.5174], ["Si", 0.6671, 0.1664, 0.5172], ["Si", 0.8328, 0.4994, 0.5167], ["Si", 0.0006, 0.8337, 0.517], ["Si", 0.0011, 0.3339, 0.5172], ["C", 0.1667, 0.5, 0.5041], ["C", 0.3333, 0.8333, 0.5041], ["C", 0.1667, 1.0, 0.5041], ["C", 0.3333, 0.3333, 0.5041], ["C", 0.5, 0.6667, 0.5041], ["C", 0.5, 0.1667, 0.5041], ["C", 0.6667, 0.5, 0.5041], ["C", 0.8333, 0.8333, 0.5041], ["C", 0.6667, 1.0, 0.5041], ["C", 0.8333, 0.3333, 0.5041], ["C", 0.0, 0.6667, 0.5041], ["C", 0.0, 0.1667, 0.5041], ["Si", 0.1667, 0.5, 0.4647], ["Si", 0.3333, 0.8333, 0.4647], ["Si", 0.1667, 1.0, 0.4647], ["Si", 0.3333, 0.3333, 0.4647], ["Si", 0.5, 0.6667, 0.4647], ["Si", 0.5, 0.1667, 0.4647], ["Si", 0.6667, 0.5, 0.4647], ["Si", 0.8333, 0.8333, 0.4647], ["Si", 0.6667, 1.0, 0.4647], ["Si", 0.8333, 0.3333, 0.4647], ["Si", 0.0, 0.6667, 0.4647], ["Si", 0.0, 0.1667, 0.4647], ["C", 0.1667, 0.6667, 0.4516], ["C", 0.3333, 0.0, 0.4516], ["C", 0.1667, 0.1667, 0.4516], ["C", 0.3333, 0.5, 0.4516], ["C", 0.5, 0.8333, 0.4516], ["C", 0.5, 0.3333, 0.4516], ["C", 0.6667, 0.6667, 0.4516], ["C", 0.8333, 0.0, 0.4516], ["C", 0.6667, 0.1667, 0.4516], ["C", 0.8333, 0.5, 0.4516], ["C", 0.0, 0.8333, 0.4516], ["C", 0.0, 0.3333, 0.4516], ["Si", 0.1667, 0.6667, 0.4124], ["Si", 0.3333, 0.0, 0.4124], ["Si", 0.1667, 0.1667, 0.4124], ["Si", 0.3333, 0.5, 0.4124], ["Si", 0.5, 0.8333, 0.4124], ["Si", 0.5, 0.3333, 0.4124], ["Si", 0.6667, 0.6667, 0.4124], ["Si", 0.8333, 0.0, 0.4124], ["Si", 0.6667, 0.1667, 0.4124], ["Si", 0.8333, 0.5, 0.4124], ["Si", 0.0, 0.8333, 0.4124], ["Si", 0.0, 0.3333, 0.4124], ["C", 1.0, 0.5, 0.3994], ["C", 0.1667, 0.8333, 0.3994], ["C", 0.0, 0.0, 0.3994], ["C", 0.1667, 0.3333, 0.3994], ["C", 0.3333, 0.6667, 0.3994], ["C", 0.3333, 0.1667, 0.3994], ["C", 0.5, 0.5, 0.3994], ["C", 0.6667, 0.8333, 0.3994], ["C", 0.5, 1.0, 0.3994], ["C", 0.6667, 0.3333, 0.3994], ["C", 0.8333, 0.6667, 0.3994], ["C", 0.8333, 0.1667, 0.3994], ["Si", 1.0, 0.5, 0.3601], ["Si", 0.1667, 0.8333, 0.3601], ["Si", 0.0, 0.0, 0.3601], ["Si", 0.1667, 0.3333, 0.3601], ["Si", 0.3333, 0.6667, 0.3601], ["Si", 0.3333, 0.1667, 0.3601], ["Si", 0.5, 0.5, 0.3601], ["Si", 0.6667, 0.8333, 0.3601], ["Si", 0.5, 1.0, 0.3601], ["Si", 0.6667, 0.3333, 0.3601], ["Si", 0.8333, 0.6667, 0.3601], ["Si", 0.8333, 0.1667, 0.3601], ["C", 0.1667, 0.6667, 0.347], ["C", 0.3333, 0.0, 0.347], ["C", 0.1667, 0.1667, 0.347], ["C", 0.3333, 0.5, 0.347], ["C", 0.5, 0.8333, 0.347], ["C", 0.5, 0.3333, 0.347], ["C", 0.6667, 0.6667, 0.347], ["C", 0.8333, 0.0, 0.347], ["C", 0.6667, 0.1667, 0.347], ["C", 0.8333, 0.5, 0.347], ["C", 0.0, 0.8333, 0.347], ["C", 0.0, 0.3333, 0.347], ["H", 0.1667, 0.6667, 0.3248], ["H", 0.3333, 0.0, 0.3248], ["H", 0.1667, 0.1667, 0.3248], ["H", 0.3333, 0.5, 0.3248], ["H", 0.5, 0.8333, 0.3248], ["H", 0.5, 0.3333, 0.3248], ["H", 0.6667, 0.6667, 0.3248], ["H", 0.8333, 0.0, 0.3248], ["H", 0.6667, 0.1667, 0.3248], ["H", 0.8333, 0.5, 0.3248], ["H", 0.0, 0.8333, 0.3248], ["H", 0.0, 0.3333, 0.3248], ["Si", 0.9984, 0.4987, 0.0005], ["Si", 0.1665, 0.8359, 0.0013], ["Si", 0.9988, 0.0022, 0.9978], ["Si", 0.1634, 0.3349, 0.998], ["Si", 0.3356, 0.667, 0.0002], ["Si", 0.3307, 0.1716, 0.9981], ["Si", 0.5038, 0.5029, 0.9976], ["Si", 0.6685, 0.8313, 0.0002], ["Si", 0.4962, 0.0032, 0.9988], ["Si", 0.6675, 0.334, 0.002], ["Si", 0.833, 0.6639, 0.0015], ["Si", 0.8284, 0.163, 0.0023], ["C", 0.1667, 0.6664, 0.0125], ["C", 0.3315, 0.0028, 0.013], ["C", 0.1638, 0.1683, 0.0123], ["C", 0.3342, 0.5001, 0.0121], ["C", 0.5015, 0.8354, 0.0121], ["C", 0.5007, 0.3355, 0.0126], ["C", 0.6677, 0.6667, 0.0131], ["C", 0.8323, 0.9983, 0.0131], ["C", 0.6639, 0.166, 0.0138], ["C", 0.8346, 0.4999, 0.014], ["C", 0.9986, 0.8342, 0.0127], ["C", 0.9969, 0.3326, 0.013], ["Si", 0.1667, 0.6662, 0.0523], ["Si", 0.3332, 0.0011, 0.052], ["Si", 0.1661, 0.1668, 0.0515], ["Si", 0.3337, 0.4994, 0.0516], ["Si", 0.5005, 0.8338, 0.0519], ["Si", 0.4994, 0.3336, 0.0519], ["Si", 0.6663, 0.6663, 0.0523], ["Si", 0.8336, 0.9994, 0.0524], ["Si", 0.6654, 0.166, 0.0527], ["Si", 0.8336, 0.4998, 0.0529], ["Si", 0.9999, 0.8344, 0.0522], ["Si", 0.9998, 0.3333, 0.0523], ["C", 0.1667, 0.5, 0.0653], ["C", 0.3333, 0.8333, 0.0653], ["C", 0.1667, 1.0, 0.0653], ["C", 0.3333, 0.3333, 0.0653], ["C", 0.5, 0.6667, 0.0653], ["C", 0.5, 0.1667, 0.0653], ["C", 0.6667, 0.5, 0.0653], ["C", 0.8333, 0.8333, 0.0653], ["C", 0.6667, 1.0, 0.0653], ["C", 0.8333, 0.3333, 0.0653], ["C", 0.0, 0.6667, 0.0653], ["C", 0.0, 0.1667, 0.0653], ["Si", 0.1667, 0.5, 0.1046], ["Si", 0.3333, 0.8333, 0.1046], ["Si", 0.1667, 1.0, 0.1046], ["Si", 0.3333, 0.3333, 0.1046], ["Si", 0.5, 0.6667, 0.1046], ["Si", 0.5, 0.1667, 0.1046], ["Si", 0.6667, 0.5, 0.1046], ["Si", 0.8333, 0.8333, 0.1046], ["Si", 0.6667, 1.0, 0.1046], ["Si", 0.8333, 0.3333, 0.1046], ["Si", 0.0, 0.6667, 0.1046], ["Si", 0.0, 0.1667, 0.1046], ["C", 0.1667, 0.6667, 0.1177], ["C", 0.3333, 0.0, 0.1177], ["C", 0.1667, 0.1667, 0.1177], ["C", 0.3333, 0.5, 0.1177], ["C", 0.5, 0.8333, 0.1177], ["C", 0.5, 0.3333, 0.1177], ["C", 0.6667, 0.6667, 0.1177], ["C", 0.8333, 0.0, 0.1177], ["C", 0.6667, 0.1667, 0.1177], ["C", 0.8333, 0.5, 0.1177], ["C", 0.0, 0.8333, 0.1177], ["C", 0.0, 0.3333, 0.1177], ["Si", 0.1667, 0.6667, 0.1569], ["Si", 0.3333, 0.0, 0.1569], ["Si", 0.1667, 0.1667, 0.1569], ["Si", 0.3333, 0.5, 0.1569], ["Si", 0.5, 0.8333, 0.1569], ["Si", 0.5, 0.3333, 0.1569], ["Si", 0.6667, 0.6667, 0.1569], ["Si", 0.8333, 0.0, 0.1569], ["Si", 0.6667, 0.1667, 0.1569], ["Si", 0.8333, 0.5, 0.1569], ["Si", 0.0, 0.8333, 0.1569], ["Si", 0.0, 0.3333, 0.1569], ["C", 1.0, 0.5, 0.1699], ["C", 0.1667, 0.8333, 0.1699], ["C", 0.0, 0.0, 0.1699], ["C", 0.1667, 0.3333, 0.1699], ["C", 0.3333, 0.6667, 0.1699], ["C", 0.3333, 0.1667, 0.1699], ["C", 0.5, 0.5, 0.1699], ["C", 0.6667, 0.8333, 0.1699], ["C", 0.5, 1.0, 0.1699], ["C", 0.6667, 0.3333, 0.1699], ["C", 0.8333, 0.6667, 0.1699], ["C", 0.8333, 0.1667, 0.1699], ["Si", 1.0, 0.5, 0.2092], ["Si", 0.1667, 0.8333, 0.2092], ["Si", 0.0, 0.0, 0.2092], ["Si", 0.1667, 0.3333, 0.2092], ["Si", 0.3333, 0.6667, 0.2092], ["Si", 0.3333, 0.1667, 0.2092], ["Si", 0.5, 0.5, 0.2092], ["Si", 0.6667, 0.8333, 0.2092], ["Si", 0.5, 1.0, 0.2092], ["Si", 0.6667, 0.3333, 0.2092], ["Si", 0.8333, 0.6667, 0.2092], ["Si", 0.8333, 0.1667, 0.2092], ["C", 0.1667, 0.6667, 0.2223], ["C", 0.3333, 0.0, 0.2223], ["C", 0.1667, 0.1667, 0.2223], ["C", 0.3333, 0.5, 0.2223], ["C", 0.5, 0.8333, 0.2223], ["C", 0.5, 0.3333, 0.2223], ["C", 0.6667, 0.6667, 0.2223], ["C", 0.8333, 0.0, 0.2223], ["C", 0.6667, 0.1667, 0.2223], ["C", 0.8333, 0.5, 0.2223], ["C", 0.0, 0.8333, 0.2223], ["C", 0.0, 0.3333, 0.2223], ["H", 0.1667, 0.6667, 0.2446], ["H", 0.3333, 0.0, 0.2446], ["H", 0.1667, 0.1667, 0.2446], ["H", 0.3333, 0.5, 0.2446], ["H", 0.5, 0.8333, 0.2446], ["H", 0.5, 0.3333, 0.2446], ["H", 0.6667, 0.6667, 0.2446], ["H", 0.8333, 0.0, 0.2446], ["H", 0.6667, 0.1667, 0.2446], ["H", 0.8333, 0.5, 0.2446], ["H", 0.0, 0.8333, 0.2446], ["H", 0.0, 0.3333, 0.2446], ["Mg", 0.6699, 0.4872, 0.9451], ["Mg", 0.0156, 0.4707, 0.7332], ["N", 0.5405, 0.3204, 0.7698], ["Mg", 0.1614, 0.1637, 0.6229], ["O", 0.1143, 0.1632, 0.6656], ["O", 0.5106, 0.2766, 0.6593], ["La", 0.2986, 0.1135, 0.6857], ["Mg", 0.0314, 0.6779, 0.6885], ["O", 0.2051, 0.6944, 0.8121], ["O", 0.6734, 0.8273, 0.9647], ["O", 0.827, 0.0129, 0.7611], ["O", 0.0014, 0.7667, 0.7691], ["O", 1.0, 0.9879, 0.6058], ["Mg", 0.6489, 0.2197, 0.6726], ["Mg", 0.3227, 0.6898, 0.6854], ["Mg", 0.1701, 0.0025, 0.9472], ["Mg", 0.6748, 0.1456, 0.6178], ["Mg", 0.1155, 0.573, 0.8502], ["N", 0.1528, 0.344, 0.9627], ["O", 0.6668, 0.1462, 0.8642], ["O", 0.8564, 0.2296, 0.914], ["Mg", 0.4681, 0.965, 0.7209], ["Mg", 0.5265, 0.4526, 0.6755], ["O", 0.9051, 0.9657, 0.8146], ["N", 0.6047, 0.3373, 0.9092], ["O", 0.7898, 0.8825, 0.6622], ["N", 0.367, 0.343, 0.7053], ["O", 0.5766, 0.8891, 0.8198], ["O", 0.8172, 0.1523, 0.9676], ["Mg", 0.8987, 0.8713, 0.7779], ["O", 0.6647, 0.557, 0.7067], ["N", 0.3397, 0.4975, 0.9057], ["Mg", 0.0007, 0.8069, 0.6226], ["N", 0.7828, 0.1598, 0.6569], ["Mg", 0.5883, 0.7264, 0.8347], ["O", 0.2093, 0.2368, 0.8007], ["La", 0.0171, 0.3722, 0.6348], ["O", 0.4962, 0.4849, 0.6032], ["O", 0.9081, 0.4618, 0.8536], ["N", 0.3308, 0.1807, 0.9629], ["Mg", 0.3385, 0.8347, 0.621], ["O", 0.0309, 0.2889, 0.7223], ["Mg", 0.8095, 0.7238, 0.6797], ["O", 0.9986, 0.513, 0.6022], ["Mg", 0.8248, 0.6493, 0.7373], ["O", 0.4621, 0.9019, 0.762], ["O", 0.5318, 0.6036, 0.6527], ["Mg", 0.5599, 0.5292, 0.7798], ["Mg", 0.3699, 0.2278, 0.8213], ["O", 0.0819, 0.8749, 0.8584], ["Mg", 0.4017, 0.8537, 0.8], ["N", 0.1689, 0.6731, 0.7187], ["O", 0.3216, 0.1598, 0.6044], ["N", 0.3257, 0.2422, 0.865], ["Mg", 0.4976, 0.6705, 0.9433], ["O", 0.7527, 0.1896, 0.8023], ["Mg", 0.0094, 0.6715, 0.9462], ["Mg", 0.5902, 0.0889, 0.8271], ["Mg", 0.8315, 0.3175, 0.9482], ["Mg", 0.4311, 0.0866, 0.7709], ["O", 0.4934, 0.5424, 0.8178], ["O", 0.4074, 0.8455, 0.6586], ["La", 0.748, 0.0041, 0.8852], ["N", 0.6564, 0.8369, 0.6079], ["N", 0.3896, 0.0381, 0.8151], ["Mg", 0.173, 0.517, 0.9439], ["Mg", 0.9449, 0.224, 0.7596], ["N", 0.9172, 0.6516, 0.6545], ["Mg", 0.4787, 0.4244, 0.8903], ["Mg", 0.0502, 0.6309, 0.7843], ["Mg", 0.576, 0.8133, 0.6508], ["Mg", 0.3291, 0.3541, 0.947], ["N", 0.1737, 0.3413, 0.6075], ["La", 0.2894, 0.2557, 0.7505], ["O", 0.2567, 0.7537, 0.8677], ["Mg", 0.8471, 0.8119, 0.9461], ["Mg", 0.3448, 0.694, 0.8968], ["Mg", 0.9864, 0.1708, 0.948], ["Mg", 0.4948, 0.5739, 0.7204], ["Mg", 0.9162, 0.346, 0.8225], ["Mg", 0.8388, 0.5171, 0.621], ["Mg", 0.5055, 0.1901, 0.9489], ["O", 0.715, 0.7954, 0.8652], ["N", 0.6826, 0.3309, 0.606], ["O", 0.7127, 0.7122, 0.7631], ["N", 0.9957, 0.4186, 0.7799], ["Mg", 0.7573, 0.0076, 0.7995], ["N", 0.3795, 0.5288, 0.7586], ["Mg", 0.6372, 0.841, 0.7483], ["O", 0.1638, 0.8339, 0.9666], ["N", 0.5076, 0.7775, 0.7136], ["Mg", 0.1885, 0.3457, 0.6907], ["Mg", 0.647, 0.9816, 0.9495], ["La", 0.4497, 0.1234, 0.8839], ["O", 0.9918, 0.0838, 0.8695], ["Mg", 0.1473, 0.052, 0.8809], ["Mg", 0.2264, 0.8654, 0.8365], ["O", 0.9921, 0.4972, 0.9649], ["Mg", 0.11, 0.7824, 0.894], ["O", 0.8508, 0.1638, 0.6022], ["Mg", 0.7545, 0.3471, 0.7744], ["O", 0.6813, 0.3378, 0.9672], ["O", 0.339, 0.6738, 0.9653], ["Mg", 0.5002, 0.3095, 0.6189], ["O", 0.1709, 0.8344, 0.6036], ["Mg", 0.8348, 0.9962, 0.6243], ["O", 0.1774, 0.6782, 0.9214], ["Mg", 0.6166, 0.3524, 0.7264], ["Mg", 0.3269, 0.835, 0.9469], ["O", 0.5958, 0.1685, 0.7103], ["Mg", 0.79, 0.3396, 0.8847], ["N", 0.9917, 0.9981, 0.9617], ["O", 0.9407, 0.7522, 0.9171], ["O", 0.8282, 0.67, 0.6014], ["O", 0.24, 0.989, 0.9094], ["N", 0.4936, 0.0095, 0.9633], ["Mg", 0.3507, 0.5215, 0.6264], ["La", 0.2613, 0.4844, 0.8005], ["La", 0.8528, 0.0703, 0.6912], ["Mg", 0.3402, 0.6912, 0.7421], ["Mg", 0.9056, 0.872, 0.8505], ["O", 0.8242, 0.4597, 0.7388], ["O", 0.1026, 0.3692, 0.8421], ["O", 0.9637, 0.7941, 0.7101], ["N", 0.302, 0.0445, 0.7334], ["N", 0.5153, 0.5136, 0.962], ["Mg", 0.0654, 0.1579, 0.8305], ["O", 0.534, 0.8489, 0.916], ["O", 0.221, 0.5002, 0.6652], ["Mg", 0.6579, 0.6601, 0.619], ["Mg", 0.2045, 0.348, 0.8755], ["Mg", 0.1298, 0.8409, 0.7356], ["O", 0.3291, 0.6638, 0.6038], ["O", 0.4937, 0.0021, 0.6026], ["O", 0.8338, 0.6497, 0.967]]}, "definitions": "The barrier for holes is the channel's valence edge less the insulator's, and that for electrons is the insulator's conduction edge less the channel's. By our own rule, the glass's valence edge passes over one filled level for every 20 anions, which in oxides usually puts it 0.2 to 0.7 eV under the highest, and with nitrogen can put it further. Its conduction edge passes over up to as many empty levels that are spread over fewer than ten atoms.", "run_times": ["r²SCAN and HSE06 on the channel's crystal (8 atoms): 8 s on 16 vCPUs (Intel Xeon).", "melt, quench and vibrations of the glass with PET-MAD, 6 runs (132 atoms): 1,288 to 1,425 s each on 4 vCPUs (Intel Xeon).", "r²SCAN relaxation of the glass in the DFT code, 6 runs (132 atoms): 103 to 543 s each on 16 vCPUs (AMD EPYC).", "levels of the glass in the DFT code, once with HSE06 and twice with dielectric-dependent PBE0, 6 runs (132 atoms): 415 to 891 s each on 16 vCPUs (AMD EPYC, Intel Xeon).", "melt and quench of the insulator on the channel with PET-MAD, 10 runs (303 atoms): 1,131 to 2,499 s each on 16 vCPUs (AMD EPYC).", "r²SCAN relaxation of the stack in the DFT code, 10 runs (399 atoms): 291 to 1,221 s each on 16 vCPUs (Intel Xeon)."]}